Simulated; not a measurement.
{"formula": "La4SbAsTe2", "space_group": "P2/m", "property": "optical response and colour of a metal", "method": {"name": "r²SCAN+rVV10", "program": "dft", "known_error": "In our tests on 21 metals, its reflectance near 633 nm missed the measured one by 4 percentage points in the median, but by 19 to 28 in copper, TiN and AuAl₂, and in an earlier test by 38 in VN."}, "notes": ["The spectrum is that of independent particles, without local fields or spin–orbit coupling. The free electrons' damping isn't calculated, but taken as 0.1 eV. The transitions between bands are smeared by 0.1 eV, and their lifetimes, which would smooth peaks and dips, are left out.", "A reflectance is a flat surface's at normal incidence, and the colour is that of its mirror reflection in daylight. They and ε are means over polarisations. The film is free-standing and has that mean ε, and the sunlight is AM1.5G. The sphere is far smaller than the wavelength, and a value for a range is a mean over photon energy.", "r²SCAN+rVV10 misplaces the f levels of La, so the transitions from or to them are unreliable.", "The lowest plasmon is taken as the first energy at which ε₁ rises through zero with an ε₂ under 2, or under 5 if that zero is sharp. The strongest peak of energy loss can lie far higher."], "values": {"unscreened_plasma_energy_of_free_electrons_eV": 3.45, "least_unscreened_plasma_energy_over_polarisations_eV": 3.3, "polarisation_of_plasmon_and_onset": "none, as they are those of the mean ε", "lowest_plasmon_eV": 1.3, "interband_onset_eV": null, "width_of_clear_window_above_plasmon_eV": 0.24, "reflectance_percent": {"450 nm": 30, "550 nm": 29, "633 nm": 26, "650 nm": 25}, "permittivity_at_633_nm": {"ε1": 8.4, "ε2": 3.5}, "interband_ε2": {"0.5 eV": 10, "0.75 eV": 4.8, "1 eV": 1.9, "1.25 eV": 0.98, "1.5 eV": 0.92, "2 eV": 3.8, "3 eV": 7.5, "5 eV": 8.7}, "colour_CIELAB": {"L*": 61, "a*": -3, "b*": -2, "C*": 4}, "sunlight_absorbed_by_an_opaque_piece_percent": 63, "daylight_through_a_10_nm_film_percent": 55, "width_of_hyperbolic_range_eV": 0.0, "absorption_of_a_small_sphere_in_water_um2_per_um3": {"400 to 700 nm": 9.0, "700 to 1350 nm": 16}, "mean_interband_ε2_from_800_to_2500_nm": 3.0}, "structure": {"cell": {"a": 7.833, "b": 4.507, "c": 7.907, "beta": 109.14}, "sites": [["La", "2m", 0.2665, 0, 0.7717], ["La", "2n", 0.2547, 0.5, 0.235], ["Sb", "1a", 0, 0, 0], ["As", "1e", 0.5, 0.5, 0], ["Te", "1f", 0, 0.5, 0.5], ["Te", "1g", 0.5, 0, 0.5]], "relaxed_in": "r²SCAN+rVV10", "starting_structure": "a calculated one from the Alexandria database"}, "ground_state": {"method": "r²SCAN+rVV10", "program": "dft", "energy_above_hull_meV_per_atom": 11, "magnetic_order": "none"}, "notes_on_the_results": {"notes": ["The free electrons' plasma energy is 3.45 eV (3.5 at 8° from a, 3.5 along b and 3.3 nearly perpendicular to the ab plane). With the transitions between bands, the lowest plasmon lies at 1.30 eV, where the mean ε₁ rises through zero and ε₂, with the free electrons' part, is 1.4.", "Up to 8 eV, the mean ε₂ of the transitions between bands has a local peak of 9.5 at 4.2 eV. It is already over 1 at 0.3 eV, the lowest energy that is looked at, so no onset is given. But it falls under 1 higher up. Counting only energies below 5 eV, it stays there longest from 1.24 eV, and that stretch ends at 1.54 eV. It stays under 1 from the plasmon up to 1.54 eV, which is a clear window of 0.24 eV.", "Between 0.5 and 5 eV, a small sphere of it in water absorbs with its most prominent peak at 1.15 eV, where its cross-section for each volume is 62 μm² per μm³ and ε is −3.4 + 1.6i for the polarisation that absorbs most. The sphere's plasmon needs ε₁ near −3.5 and a small ε₂.", "From 5.71 eV to 5.81 eV, ε₁ is negative for one polarisation and positive for another. But to count as hyperbolic it has to be larger in size than ε₂ in both, and no such range is 0.05 eV wide. Within that stretch it comes nearest at 5.76 eV, where ε is −0.36 + 8.7i nearly perpendicular to the ab plane and 0.48 + 9.8i at 3° from a."]}, "run_times": {"this_property": ["r²SCAN+rVV10 single point with independent-particle optics (8 atoms, 240 k-points, 120-point k-mesh for the optics, 173 bands, k·p interpolation between the k-points): 59 s on 16 vCPUs (AMD EPYC)."]}}